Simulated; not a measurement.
{"formula": "Rb4BaSi3O9", "space_group": "Ama2", "property": "relaxed structure and formation energy", "method": {"name": "r²SCAN", "program": "dft", "known_error": "On oxides and halides in our tests, it missed measured formation enthalpies by 0.07 eV per atom and volumes by 1% on average. Its competing phases and elements may have used any of our builds. Put on one zero, their energies agreed within 0.13 meV per atom in nine of ten, but about one magnetic run in fifty ended in another state."}, "notes": ["A learned potential took the relaxation's first steps, and DFT finished it. No distortion of lower symmetry was looked for, except any that an order of spins or orbitals brings, so the crystal may be unstable against one.", "The hull is built from a list of measured and predicted phases of these elements, in the same method. Most of those were relaxed by a learned potential and then loosely by DFT, which in a few left the potential's cell as it was.", "A label such as Rb1 counts that element's sites, in the structure's order.", "The formation energy is relative to bcc Rb, bcc Ba, diamond Si and O₂ molecules.", "Our list of phases has no other structure of this formula, so none was compared.", "The gap in r²SCAN is typically 20 to 30% too narrow, by our tests."], "values": {"formation_energy_eV_per_atom": -2.726, "energy_above_hull_meV_per_atom": 0, "cohesive_energy_eV_per_atom": 5.35, "band_gap_eV": 4.89, "gap_is_direct": true, "least_direct_gap_eV": 4.89, "density_g_per_cm3": 4.06, "volume_Å3_per_atom": 17.02, "magnetic_order": "none", "dimensions_of_bonding": 3, "is_polar": true, "nearest_neighbours_Å": {"Si–O": 1.6, "Ba–O": 2.59, "Rb–O": 2.75}, "neighbours": {"Rb1 and Rb4": "6 O at 2.75 to 3.01 Å [more O from 3.60 Å]", "Rb2": "9 O at 2.94 to 3.40 Å", "Rb3": "10 O at 2.89 to 3.24 Å", "Ba": "6 O at 2.59 to 2.77 Å [BaO₆ octahedron, angles 78 to 100°; 2 more O at 3.34 Å]", "Si1 and Si2": "4 O at 1.60 to 1.68 Å [SiO₄ tetrahedron, angles 104 to 118°]", "O1 and O6": "2 Si at 1.67 to 1.68 Å (155 to 158° apart) and 3 Rb at 2.92 to 3.40 Å", "O2, O3 and O5": "1 Si at 1.60 to 1.61 Å, 1 Ba at 2.59 to 2.77 Å and 4 Rb at 2.75 to 3.28 Å", "O4": "1 Si at 1.60 Å, 1 Ba at 2.74 Å and 3 Rb (1 at 2.86, 1 at 2.98 and 1 at 3.06 Å)"}, "shortest_distances_of_other_pairs_Å": {"Si–Si": 3.25, "Ba–Si": 3.33, "Rb–Si": 3.33, "Rb–Rb": 3.47, "Rb–Ba": 3.68}, "lowest_mixture_of_other_formulas": [{"formula": "Rb4Si3O8", "space_group": "P-1", "share_of_atoms": 0.441, "formation_energy_eV_per_atom": -2.643, "structure_is_by_analogy": true}, {"formula": "Rb2SiO3", "space_group": "P2_1/c", "share_of_atoms": 0.353, "formation_energy_eV_per_atom": -2.498, "structure_is_from": "the Materials Project"}, {"formula": "Ba2SiO4", "space_group": "Pnma", "share_of_atoms": 0.206, "formation_energy_eV_per_atom": -3.263, "structure_is_from": "the Materials Project"}], "energy_above_that_mixture_meV_per_atom": -7}, "structure": {"cell": {"a": 11.393, "b": 8.211, "c": 12.371}, "sites": [["Rb", "4a", 0, 0, 0], ["Rb", "4a", 0, 0, 0.459], ["Rb", "4b", 0.25, 0.0535, 0.6622], ["Rb", "4b", 0.25, 0.2293, 0.9504], ["Ba", "4b", 0.25, 0.4986, 0.7125], ["Si", "4b", 0.25, 0.272, 0.4111], ["Si", "8c", 0.0325, 0.307, 0.2381], ["O", "4a", 0, 0, 0.709], ["O", "4b", 0.25, 0.0783, 0.4295], ["O", "4b", 0.25, 0.3828, 0.5175], ["O", "8c", 0.0829, 0.2829, 0.7821], ["O", "8c", 0.0966, 0.232, 0.1339], ["O", "8c", 0.1331, 0.3215, 0.3369]], "relaxed_in": "r²SCAN", "before_relaxation": {"source": "a guess, made by putting other elements into another crystal's structure, and relaxing or resizing it with learned potentials", "space_group": "Ama2", "cell": {"a": 11.401, "b": 8.235, "c": 12.396}, "sites": [["Rb", "4a", 0, 0, 0], ["Rb", "4a", 0, 0, 0.4519], ["Rb", "4b", 0.25, 0.0536, 0.6538], ["Rb", "4b", 0.25, 0.2236, 0.9455], ["Ba", "4b", 0.25, 0.4926, 0.7087], ["Si", "4b", 0.25, 0.2767, 0.4055], ["Si", "8c", 0.0339, 0.3098, 0.2342], ["O", "4a", 0, 0, 0.6992], ["O", "4b", 0.25, 0.0823, 0.4195], ["O", "4b", 0.25, 0.3791, 0.5152], ["O", "8c", 0.0814, 0.2789, 0.7793], ["O", "8c", 0.0995, 0.2299, 0.1328], ["O", "8c", 0.1328, 0.3327, 0.3337]]}}, "notes_on_the_results": {"notes": ["Through its 6 O, Ba shares corners with 6 Si. Through its 4 O, each Si shares corners with 2 Ba and 2 Si (Si–O–Si 155 to 158°). That count leaves out Rb.", "The relaxed crystal is itself among the listed phases, one built by analogy with a form of K₄BaSi₃O₉.", "No moments survive from a start with parallel spins.", "The band gap is direct, at Γ. The valence bands are as high at a point near k = (0, 0.42, 0), to within 0.01 eV. Here k is in the reciprocal axes of the conventional cell."]}, "run_times": {"relaxation_and_ground_state": ["The learned potential PET-MAD, first guess at the structure, which DFT may not use (34 atoms): 16 s on 4 vCPUs (Intel Xeon).", "r²SCAN single point (34 atoms, 18 k-points, spin-polarised): 39 s on 4 vCPUs (Intel Xeon).", "r²SCAN single point (34 atoms, 96 k-points): 12 s on 16 vCPUs (AMD EPYC).", "r²SCAN relaxation (34 atoms, 18 k-points, 6 steps): 10 s on 16 vCPUs (AMD EPYC).", "r²SCAN single point with band energies, 2 runs (34 atoms, 18 k-points): 20 s (bands at 11 k-points) and 40 s (bands at 39 k-points) on 16 vCPUs (Intel Xeon).", "Together these used 26 vCPU-minutes."]}}